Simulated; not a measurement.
{"material": "amorphous SiO₂/largely crystalline HfO₂ with an oxide layer of 75% Pm and 25% Pb", "family": "dipole layers between amorphous silica and largely crystalline hafnia", "design": {"dopant": "Pm", "codopant": "Pb", "share": 25}, "added_cations_1e14_per_cm2": {"Pb": 1.81, "Pm": 5.44}, "method": "Learned potentials made this structure. NEP89 quenched the two films, and PET-MAD relaxed them, and then, with every mass set to 25 u, melted the middle of the stack at 5000 K, held it at 3200 K for 4.5 ps, cooled it to 1400 K in 9 ps and then to 100 K, and relaxed it. r²SCAN in our DFT code at 500 eV (PAW, Γ point, dipole correction) then relaxed it for up to 12 steps, towards 0.12 eV/Å. Atoms tagged 0 stayed where the potentials put them, and those tagged 2 moved as one body. The undoped stacks' and crystalline oxides' values were calculated beforehand in our DFT code, with the same PAW files. A threshold shift is the vacuum step of a blank, which is the same stack with a layer of HfO₂, less this stack's. The learned potential is poor for open 4f shells, so it melted La in place of Pm, and only the DFT relaxation tells the two apart. There Pm is trivalent, with its 4f electrons held in the core, so their levels are left out of the gap.", "check_against_measurements": "This method missed its check: for six elements, differences between mean shifts were 0.32 V off, where 0.25 was allowed and predicting no change gives 0.44. That supports a large change's direction, and not its size. The other quantities are unchecked. No measured shift was compared for Pb. No measured shift was compared for Pm.", "limits": "There is no silicon channel, gate metal or fixed charge, and the layer was put at the interface by hand. The potentials have no explicit long-range electrostatics. PET-MAD's energies favour large dipoles more than r²SCAN's do, so it probably exaggerates differences between layers. The slab's free faces can set its gap. The melt's height is fixed by an assumed volume for each oxide, which the added thickness mostly repeats.", "note": "This is one small glass. Its step scatters from glass to glass by 0.6 to 1.2 V, depending on the layer, so only the mean of many is a prediction. A state's shares are as our DFT code divides it among the atoms, and another division would give other shares.", "caution": "Some of these results are doubtful; see the notes after them.", "zero_of_the_shifts": "The blank only adds HfO₂ to HfO₂, which should shift nothing, yet its vacuum step lies 0.26 ± 0.05 V from that of the stack with no layer, for an unknown cause. So the zero of these shifts is unsure by about that much, and those from the blank were mostly more negative than the measured ones.", "threshold_shift_of_all_cells_V": {"mean": -0.621, "standard_error": 0.069, "cells": 128, "mean_from_the_stack_with_no_layer": -0.356}, "r2SCAN": {"vacuum_step_hafnia_less_silica_eV": -1.728, "slab_gap_eV": 3.836, "highest_filled_state_shares": {"O": 0.8, "Si": 0.01, "Hf": 0.01, "Pb": 0.16, "Pm": 0.02}, "lowest_empty_state_shares": {"O": 0.39, "Si": 0.0, "Hf": 0.61, "Pb": 0.0, "Pm": 0.0}, "threshold_shift_V": -0.196, "largest_force_left_eV_per_angstrom": 0.093, "dopants": {"Pb": {"effective_coordination_number": 3.2, "oxygen_bond_angstrom": 2.35, "share_of_its_oxygens_on_Si": 0.75, "share_of_its_oxygens_on_Hf": 0.25}, "Pm": {"effective_coordination_number": 5.36, "oxygen_bond_angstrom": 2.378, "share_of_its_oxygens_on_Si": 0.31, "share_of_its_oxygens_on_Hf": 0.69}}, "Si_O_Si_bridges": 43, "oxygens_on_one_Si": 10, "O_O_bonds": 0}, "structure_from_the_learned_potentials": {"cell_angstrom": [10.5, 10.5, 29.0], "elements": "O O O O O Si O Si O O O O Si O Si O Si O Si O O O O Si O Si Si Si O Si O O O Si O Si Si O Si Si O O Si O O Si O Si O O O O O O O Si Si O O O O Si O O O O O O Si O O Si O O O O Hf O Hf Hf Hf Hf O O O O O O O Hf O O O O O O Hf O Hf Hf O O O O O O Hf O O O O Hf O Hf O O O Hf O Hf O O O O Hf O O O O O Hf Hf Hf O O Hf Hf O O Hf O Hf Hf Hf Pb Pm O Pm O O Pm Pm O Pb O O O O O O O Pm Pm", "tags": "1110100010101001100111111110100100011111110100100011001110100000010000101121112222212122212111212212111121221121212122222211221222121111121121121111111111111111111", "positions_angstrom": [[4.118, 2.183, 9.66], [2.581, 7.338, 9.278], [4.047, 7.09, 14.089], [7.817, 4.798, 7.833], [0.061, 3.75, 11.912], [1.522, 1.25, 6.083], [5.402, 3.393, 7.576], [4.64, 0.647, 6.214], [7.619, 5.619, 18.144], [2.52, 8.545, 5.263], [4.2, 4.63, 9.654], [1.077, 5.396, 6.563], [5.292, 1.159, 9.321], [9.558, 6.74, 7.794], [8.636, 4.002, 6.677], [9.365, 0.967, 8.878], [1.75, 6.684, 10.468], [3.071, 0.876, 5.969], [10.462, 2.067, 8.436], [3.601, 8.886, 12.141], [1.279, 5.2, 10.026], [7.558, 6.946, 9.377], [5.225, 0.184, 10.7], [9.307, 4.822, 11.834], [8.468, 0.86, 11.364], [0.549, 6.38, 13.94], [4.35, 9.312, 10.743], [1.106, 8.886, 5.98], [8.051, 4.14, 12.561], [4.436, 5.568, 5.581], [0.708, 10.421, 5.52], [0.691, 2.687, 9.695], [4.964, 9.688, 5.58], [10.241, 6.297, 6.375], [1.336, 2.779, 5.477], [7.998, 8.837, 13.257], [3.107, 7.441, 12.858], [7.635, 9.58, 9.5], [4.098, 3.398, 10.755], [8.108, 0.608, 9.824], [2.864, 6.391, 11.666], [9.11, 5.151, 10.206], [2.011, 4.146, 6.109], [9.614, 8.936, 13.472], [1.316, 8.785, 7.607], [4.153, 4.334, 8.061], [2.607, 3.372, 11.413], [5.995, 3.208, 6.052], [0.04, 7.7, 5.597], [4.352, 5.691, 7.202], [9.893, 6.009, 12.822], [1.499, 5.116, 14.351], [7.597, 3.036, 5.946], [9.241, 5.176, 5.708], [3.149, 9.778, 9.68], [1.192, 3.766, 10.757], [7.084, 8.224, 10.225], [9.753, 3.099, 7.418], [7.344, 10.254, 13.788], [5.626, 4.54, 5.187], [3.855, 8.33, 7.501], [4.02, 8.399, 5.872], [4.667, 7.1, 5.136], [5.421, 1.825, 5.448], [1.115, 1.322, 7.628], [6.851, 1.624, 9.454], [2.792, 3.655, 7.463], [5.012, 0.698, 7.798], [2.661, 8.774, 8.524], [3.067, 4.83, 5.067], [5.211, 3.197, 11.87], [8.626, 5.834, 8.763], [9.226, 10.404, 15.912], [9.435, 3.368, 19.41], [2.184, 2.121, 23.931], [10.268, 6.919, 15.245], [3.807, 9.808, 19.742], [4.218, 8.128, 18.643], [7.434, 8.518, 23.504], [2.182, 5.932, 22.409], [0.433, 8.519, 23.507], [0.434, 3.268, 23.506], [7.434, 7.045, 22.116], [9.163, 0.551, 20.241], [0.433, 9.77, 21.922], [0.394, 8.502, 17.915], [0.434, 1.797, 22.117], [5.684, 7.373, 23.93], [0.434, 4.52, 21.924], [5.658, 6.695, 18.412], [9.181, 9.812, 23.878], [3.595, 0.244, 17.935], [5.753, 3.885, 15.755], [1.687, 9.747, 15.45], [9.182, 2.121, 23.93], [6.984, 7.979, 19.202], [3.934, 8.518, 23.508], [7.432, 1.796, 22.116], [0.038, 8.858, 15.881], [5.683, 5.932, 22.408], [2.333, 2.889, 16.584], [1.875, 3.325, 19.563], [8.45, 7.949, 16.858], [7.042, 2.834, 18.595], [2.183, 7.372, 23.933], [9.301, 8.61, 19.924], [5.682, 0.683, 22.406], [9.183, 7.371, 23.932], [5.653, 0.128, 20.227], [2.212, 5.772, 20.286], [3.931, 4.518, 21.925], [2.142, 7.083, 18.505], [7.433, 9.769, 21.921], [2.32, 1.817, 18.245], [3.931, 9.768, 21.923], [5.677, 5.309, 20.103], [2.181, 9.813, 23.881], [2.182, 0.683, 22.407], [0.434, 7.046, 22.117], [9.183, 0.683, 22.405], [5.683, 2.122, 23.931], [5.682, 4.564, 23.883], [7.416, 0.074, 17.86], [0.361, 5.976, 18.382], [7.433, 3.268, 23.507], [3.933, 1.796, 22.118], [9.116, 5.783, 20.31], [3.933, 7.045, 22.12], [7.431, 4.519, 21.923], [2.18, 4.563, 23.883], [7.518, 9.854, 19.752], [9.184, 5.932, 22.408], [9.109, 7.191, 18.577], [2.226, 0.582, 20.258], [5.618, 10.358, 15.899], [7.422, 9.503, 15.884], [3.744, 4.319, 19.818], [9.183, 4.561, 23.88], [2.062, 8.594, 19.864], [0.423, 9.87, 19.69], [5.684, 9.814, 23.88], [0.377, 4.614, 19.858], [7.615, 4.313, 19.718], [3.933, 3.268, 23.508], [0.525, 9.572, 11.934], [3.75, 8.951, 15.878], [1.561, 7.64, 13.455], [9.079, 1.863, 17.582], [9.22, 3.61, 15.94], [2.527, 7.137, 16.586], [3.741, 5.213, 15.676], [7.014, 2.069, 12.625], [5.433, 8.195, 10.291], [0.639, 3.046, 14.825], [7.611, 8.288, 11.771], [4.206, 2.674, 18.878], [5.637, 6.733, 16.468], [0.565, 7.684, 10.858], [7.432, 7.873, 14.468], [0.57, 0.802, 18.217], [3.788, 5.53, 18.232], [7.679, 5.56, 15.59], [5.53, 1.923, 17.124]]}, "structure_after_r2SCAN": {"cell_angstrom": [10.5, 10.5, 29.0], "elements": "O O O O O Si O Si O O O O Si O Si O Si O Si O O O O Si O Si Si Si O Si O O O Si O Si Si O Si Si O O Si O O Si O Si O O O O O O O Si Si O O O O Si O O O O O O Si O O Si O O O O Hf O Hf Hf Hf Hf O O O O O O O Hf O O O O O O Hf O Hf Hf O O O O O O Hf O O O O Hf O Hf O O O Hf O Hf O O O O Hf O O O O O Hf Hf Hf O O Hf Hf O O Hf O Hf Hf Hf Pb Pm O Pm O O Pm Pm O Pb O O O O O O O Pm Pm", "tags": "1110100010101001100111111110100100011111110100100011001110100000010000101121112222212122212111212212111121221121212122222211221222121111121121121111111111111111111", "positions_angstrom": [[4.071, 2.218, 9.608], [2.597, 7.405, 9.362], [3.649, 7.407, 14.054], [7.817, 4.798, 7.833], [0.109, 4.01, 11.937], [1.522, 1.25, 6.083], [5.402, 3.393, 7.576], [4.64, 0.647, 6.214], [7.124, 6.178, 17.82], [2.52, 8.545, 5.263], [4.191, 4.667, 9.642], [1.077, 5.396, 6.563], [5.254, 1.193, 9.307], [9.558, 6.74, 7.794], [8.636, 4.002, 6.677], [9.324, 0.942, 8.72], [1.588, 6.716, 10.391], [3.071, 0.876, 5.969], [10.462, 2.067, 8.436], [3.4, 8.981, 11.99], [1.253, 5.213, 9.857], [7.507, 6.943, 9.321], [5.183, 0.228, 10.683], [9.229, 4.912, 11.815], [8.533, 0.689, 11.184], [0.184, 6.739, 13.893], [4.268, 9.377, 10.669], [1.106, 8.886, 5.98], [8.05, 4.035, 12.437], [4.436, 5.568, 5.581], [0.708, 10.421, 5.52], [0.554, 2.675, 9.775], [4.964, 9.688, 5.58], [10.241, 6.297, 6.375], [1.336, 2.779, 5.477], [7.715, 9.07, 13.07], [2.773, 7.64, 12.766], [7.494, 9.588, 9.263], [4.048, 3.426, 10.714], [8.082, 0.552, 9.659], [2.563, 6.446, 11.709], [9.086, 5.17, 10.186], [2.011, 4.146, 6.109], [9.314, 9.3, 13.369], [1.316, 8.785, 7.607], [4.153, 4.334, 8.061], [2.556, 3.417, 11.353], [5.995, 3.208, 6.052], [0.04, 7.7, 5.597], [4.352, 5.691, 7.202], [9.568, 6.196, 12.791], [1.14, 5.507, 14.355], [7.597, 3.036, 5.946], [9.241, 5.176, 5.708], [3.122, 9.888, 9.574], [1.147, 3.846, 10.709], [6.978, 8.255, 10.071], [9.753, 3.099, 7.418], [6.991, 10.519, 13.45], [5.626, 4.54, 5.187], [3.855, 8.33, 7.501], [4.02, 8.399, 5.872], [4.667, 7.1, 5.136], [5.421, 1.825, 5.448], [1.115, 1.322, 7.628], [6.827, 1.656, 9.503], [2.792, 3.655, 7.463], [5.012, 0.698, 7.798], [2.661, 8.774, 8.524], [3.067, 4.83, 5.067], [5.161, 3.211, 11.808], [8.626, 5.834, 8.763], [8.739, 10.973, 15.612], [8.926, 3.939, 19.072], [1.667, 2.719, 23.572], [9.907, 7.399, 15.124], [3.306, 10.397, 19.392], [3.709, 8.718, 18.304], [6.917, 9.116, 23.146], [1.665, 6.53, 22.05], [-0.084, 9.117, 23.148], [-0.083, 3.866, 23.148], [6.917, 7.643, 21.758], [8.645, 1.156, 19.856], [-0.084, 10.368, 21.563], [-0.072, 9.079, 17.62], [-0.083, 2.395, 21.758], [5.168, 7.971, 23.572], [-0.083, 5.118, 21.565], [5.152, 7.278, 18.136], [8.664, 10.41, 23.519], [3.129, 0.809, 17.572], [5.259, 4.391, 15.662], [1.278, 10.227, 15.11], [8.666, 2.719, 23.571], [6.478, 8.574, 18.882], [3.417, 9.116, 23.149], [6.916, 2.394, 21.757], [-0.412, 9.418, 15.524], [5.166, 6.53, 22.05], [2.012, 3.472, 16.277], [1.372, 3.922, 19.178], [7.976, 8.577, 16.603], [6.532, 3.369, 18.282], [1.666, 7.97, 23.574], [8.797, 9.213, 19.587], [5.166, 1.281, 22.047], [8.666, 7.969, 23.573], [5.144, 0.724, 19.882], [1.695, 6.354, 19.95], [3.414, 5.116, 21.566], [1.613, 7.675, 18.205], [6.916, 10.367, 21.562], [1.846, 2.388, 17.909], [3.414, 10.366, 21.564], [5.174, 5.886, 19.785], [1.664, 10.411, 23.522], [1.666, 1.281, 22.048], [-0.083, 7.644, 21.759], [8.666, 1.281, 22.046], [5.166, 2.72, 23.572], [5.166, 5.162, 23.524], [6.872, 0.702, 17.513], [-0.142, 6.543, 18.045], [6.916, 3.866, 23.148], [3.417, 2.394, 21.759], [8.61, 6.363, 19.968], [3.416, 7.642, 21.762], [6.914, 5.117, 21.565], [1.663, 5.161, 23.525], [7.004, 10.438, 19.402], [8.667, 6.53, 22.049], [8.631, 7.771, 18.253], [1.729, 1.187, 19.895], [5.131, 10.827, 15.57], [6.954, 10.012, 15.578], [3.238, 4.868, 19.484], [8.666, 5.159, 23.521], [1.568, 9.203, 19.559], [-0.08, 10.462, 19.32], [5.167, 10.412, 23.521], [-0.137, 5.186, 19.505], [7.109, 4.86, 19.37], [3.416, 3.865, 23.149], [0.227, 9.673, 11.656], [3.291, 9.416, 15.63], [1.206, 7.934, 13.258], [8.532, 2.382, 17.364], [8.666, 4.074, 15.819], [2.058, 7.672, 16.324], [3.24, 5.672, 15.598], [7.001, 2.052, 12.221], [5.33, 8.244, 10.198], [0.162, 3.475, 14.706], [7.53, 8.419, 11.594], [3.725, 3.21, 18.585], [5.155, 7.248, 16.222], [0.336, 7.67, 10.648], [7.048, 8.19, 14.257], [0.074, 1.413, 17.849], [3.288, 6.091, 17.938], [7.044, 5.875, 15.466], [5.031, 2.376, 16.886]]}, "notes_on_the_results": {"known_limit": "Where our DFT code holds a lanthanide's 4f shell in the core, it uses pslibrary's PAW files with an added f projector. That projector was set by agreement with VASP, so a repeat in VASP isn't wholly independent. "}, "run_times": ["melt and quench of 2 cells with the learned potential PET-MAD, 64 runs (163 atoms): 2,333 to 4,987 s each on 4 vCPUs (AMD EPYC, Intel Xeon).", "r²SCAN relaxation in our DFT code, 128 runs (163 atoms): 156 to 1,598 s each on 16 vCPUs (AMD EPYC, Intel Xeon).", "HSE06 single point in our DFT code, 4 runs (163 atoms): 1,265 to 1,348 s each on 16 vCPUs (AMD EPYC, Intel Xeon)."]}